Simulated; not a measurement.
{"formula": "CaMg3O4", "space_group": "Cmmm", "property": "lattice thermal conductivity", "of": {"temperature_K": 600}, "method": {"name": "the phonons' Boltzmann equation with three-phonon, four-phonon and isotope scattering, and wave-like tunnelling between branches, on forces from r²SCAN", "program": "The DFT code, phono3py 4.13 and FourPhonon 1.3, with our own scripts for the force constants", "known_error": "In our test of r²SCAN near 300 K on 7 crystals with such strongly damped phonons, it was typically a factor of 1.4 from the measured value, and mostly too low."}, "notes": ["Ca and Mg are ordered here on sites with like surroundings, over which a real sample may mix them at random. The conductivity is the ordered model's. Scattering by disorder is left out, so the disordered alloy's may be several times lower, above all where it mixes unlike masses.", "The conductivity is a mean over directions, for the perfect lattice as it is at 0 K, whether or not that survives to this temperature.", "The force constants were fitted to the forces in 140 randomly displaced supercells, with Born charges found by perturbation theory with r²SCAN.", "The strongest bonds set the cubic forces' share, which says little of a loosely held atom.", "The carriers' medians are weighted by the heat that each mode carries, and that of the free path needn't be the product of the other two. These medians follow whichever modes still carry the heat, so more scattering can raise them.", "Branches are counted from the lowest at each wavevector.", "The phonons' mesh has 1,530 wavevectors, and a listed mode's share of the heat is that of all its equivalent wavevectors together. The modes nearest Γ also stand for the longer waves that the mesh misses, so their shares, and those of the lowest frequencies, depend on the mesh. The four-phonon rates are sampled at random, so the lifetime and share of a mode that is scattered mostly that way can be far off.", "Tunnelling between branches is in the conductivity, and is left out of the shares of the heat and of the medians.", "An element's sites are numbered in the order in which the structure lists them.", "Wavevectors q are in the reciprocal axes of the conventional cell.", "The remaining notes are on the crystal's structure and ground state.", "The gap in r²SCAN is typically 20 to 30% too narrow, by our tests."], "caution": "Some of these results are doubtful; see the notes after them.", "values": {"conductivity_W_per_m_K": 6.8, "conductivity_by_axis_W_per_m_K": {"a": 6.8, "b": 6.4, "c": 7.0}, "isotopically_pure_conductivity_W_per_m_K": 6.8, "conductivity_in_100_nm_grains_W_per_m_K": 5.5, "conductivity_by_axis_within_one_100_nm_grain_W_per_m_K": {"a": 5.4, "b": 5.4, "c": 5.8}, "frequency_below_which_heat_is_carried_in_100_nm_grains_cm-1": {"50%": 165, "90%": 399}, "percent_of_heat_by_the_lowest_three_branches_in_100_nm_grains": 65, "lattice_thermal_diffusivity_mm2_per_s": 1.8, "isochoric_heat_capacity_MJ_per_m3_K": 3.7, "heat_carriers": {"median_free_path_nm": 12, "median_speed_km_per_s": 5.2, "median_lifetime_ps": 1.9, "percent_of_heat_capacity_that_carries_half_the_heat": 1.1}, "frequency_below_which_heat_is_carried_cm-1": {"50%": 141, "90%": 383}, "percent_of_heat_by_frequency_cm-1": {"0 to 50": 8, "50 to 100": 24, "100 to 150": 23, "150 to 200": 16, "200 to 250": 7, "250 to 300": 4, "300 to 350": 5, "350 to 400": 7, "400 to 450": 4, "over 450": 4}, "percent_of_heat_by_branch": {"1": 14, "2": 38, "3": 20, "4": 2, "5": 3, "6": 1, "7 to 24": 22}, "modes_that_carry_the_most_heat": [{"branch": 2, "at": "q = (1/9, 0, 1/17)", "equivalent_wavevectors": 4, "frequency_cm-1": 51, "speed_km_per_s": 5.7, "lifetime_ps": 45, "percent_of_heat": 4.8}, {"branch": 2, "at": "q = (1/9, 1/5, 1/17)", "equivalent_wavevectors": 8, "frequency_cm-1": 68, "speed_km_per_s": 5.8, "lifetime_ps": 13, "percent_of_heat": 2.8}, {"branch": 2, "at": "q = (1/9, 0, 0)", "equivalent_wavevectors": 2, "frequency_cm-1": 35, "speed_km_per_s": 5.9, "lifetime_ps": 36, "percent_of_heat": 2.1}, {"branch": 2, "at": "q = (0, 1/5, 0)", "equivalent_wavevectors": 2, "frequency_cm-1": 45, "speed_km_per_s": 5.8, "lifetime_ps": 24, "percent_of_heat": 1.9}, {"branch": 2, "at": "q = (0, 0, 1/17)", "equivalent_wavevectors": 2, "frequency_cm-1": 37, "speed_km_per_s": 5.8, "lifetime_ps": 26, "percent_of_heat": 1.7}, {"branch": 3, "at": "q = (1/9, 0, 0)", "equivalent_wavevectors": 2, "frequency_cm-1": 56, "speed_km_per_s": 9.3, "lifetime_ps": 11, "percent_of_heat": 1.6}, {"branch": 1, "at": "q = (1/9, 0, 1/17)", "equivalent_wavevectors": 4, "frequency_cm-1": 51, "speed_km_per_s": 5.7, "lifetime_ps": 14, "percent_of_heat": 1.5}, {"branch": 1, "at": "q = (0, 1/5, 0)", "equivalent_wavevectors": 2, "frequency_cm-1": 44, "speed_km_per_s": 5.7, "lifetime_ps": 19, "percent_of_heat": 1.4}], "heat_capacity_weighted_anharmonic_linewidth_percent_of_frequency": 5.1, "that_linewidth_without_four_phonon_scattering_percent": 2.9, "cubic_forces_at_classical_thermal_displacements_percent_of_harmonic": 18, "four_phonon_percent_of_heat_carrying_phonons_scattering": 20, "tunnelling_percent_of_conductivity": 13}, "structure": {"cell": {"a": 6.194, "b": 8.747, "c": 3.089}, "sites": [["Ca", "2a", 0, 0, 0], ["Mg", "2b", 0.5, 0, 0], ["Mg", "4f", 0.25, 0.25, 0.5], ["O", "4h", 0.268, 0, 0.5], ["O", "4i", 0, 0.2588, 0]], "relaxed_in": "r²SCAN", "starting_structure": "a calculated one from the Alexandria database"}, "ground_state": {"method": "r²SCAN", "program": "dft", "energy_above_hull_meV_per_atom": 97, "magnetic_order": "none"}, "notes_on_the_results": {"notes": ["The conductivity would be 33% higher without four-phonon scattering, and 1% higher in the relaxation-time approximation.", "Our own correction for the longest sound waves, which phono3py's mesh samples poorly, gives 8% of the conductivity.", "The grains' walls are taken to scatter every phonon. The conductivity in grains includes 0.88 W/(m K) of tunnelling, which was calculated again with the walls' scattering added to the modes' widths. The values by axis within one grain include tunnelling.", "Tunnelling isn't calculated again for the mean values without four-phonon scattering and with one isotope of each element, but is held at 0.88 W/(m K).", "By the fitted force constants, the lowest optical mode at Γ is 208 cm⁻¹, with 66% of its kinetic energy on Mg (64% on Mg2) and 31% on Ca; and the lowest mode of the waves that double the cell, at q = (1/2, 1/2, 0), is 154 cm⁻¹, moving the atoms mostly along c, with 45% of its kinetic energy on Ca, 34% on Mg (34% on Mg2) and 21% on O (13% on O1). A mode can be low because its atoms are heavy, so these shares needn't show which atom is held most loosely.", "At 600 K its phonons are strongly damped. Heat then also shifts their frequencies, which is left out, and can change the value by a third or more.", "A separate calculation of its harmonic spectrum, by frozen waves, found no imaginary mode at its own wavevectors."]}, "run_times": {"this_property": ["Drawing of randomly displaced supercells: 1 s on 4 vCPUs (Intel Xeon).", "r²SCAN single point, 142 runs: from 5 s (24 atoms, 2×2×2 k-mesh) to 20 s (40 atoms, 12 k-points) on 4 vCPUs (AMD EPYC), summing to 27 min.", "r²SCAN single point, 2 runs (40 atoms, 18 k-points): 8 to 10 s each on 16 vCPUs (AMD EPYC).", "r²SCAN DFPT permittivity and Born charges with their ground state (8 atoms, 120 k-points, further k-points of its own for the field's response): 11 s on 4 vCPUs (AMD EPYC).", "phono3py and FourPhonon, phonon Boltzmann transport with three-phonon scattering and randomly sampled four-phonon processes, after a fit of force constants to given forces (8 atoms, 1,530 three-phonon q-points): 3.6 min on 16 vCPUs (AMD EPYC).", "Together these used 2.8 vCPU-hours."]}}